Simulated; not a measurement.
{"material": "Fm-3m ScSb(100) on Imm2 Cu₂SnTe₃(010)", "family": "joints between two conductors", "design": {"substrate": "Cu2SnTe3", "film": "ScSb", "fit": 1}, "method": "One abrupt interface between two stoichiometric slabs in vacuum, at 0 K, with the film strained to the substrate. Indices are on the axes of each space group's standard setting. Each crystal was relaxed beforehand in r²SCAN+rVV10 in VASP. The learned potential PET-MAD ranked its faces and endings, and with D3 chose the arrangement, and but for magnetic metals and some other magnets set the film's thinning and inner displacements and each slab's far face, which DFT holds as they are. r²SCAN+rVV10 in our DFT code (PAW, 480 eV, dipole correction) relaxed up to 6 Å on each side of the interface, and the same atoms of each slab alone, for up to three pairs of endings. The values are those of the pair with the highest work of separation less the cost of its two cuts, which is the potential's less what the bare slabs gain in DFT.", "check_against_measurements": {"summary": "The works were compared with published values for 30 pairs. The 6 pairs of solid elements, whose values rest on estimated surface energies, were 0.27 J/m² off (root mean square), but the 24 of a metal on a carbide, nitride or boride, mostly measured as liquid drops and then raised by 28% (the median by which the solid metals' calculated surface energies exceed their liquids' measured surface tensions), were 1.3 J/m² too high on average, and their differences hardly beat predicting none (1.15 against 1.26 J/m²). The work functions of 41 faces, nearly all of elements, were 0.31 eV off, and 0.11 eV too low on average. Works between other compounds, and the distance, are unchecked. About a fifth of the library was added after this comparison: most of its magnets, ordered alloys and semimetals, every crystal of over 24 atoms, and those with Pr, Nd or a noble gas.", "properties": {"work of separation": {"bar": "missed, with an error in a change of 1.18 J/m², against a bar of 0.45 and 1.44 for predicting no change", "least_change_taken_as_resolved": "1.45 J/m²"}, "contact potential": {"bar": "missed, with an error in a change of 0.41 eV, against a bar of 0.30 and 0.82 for predicting no change", "least_change_taken_as_resolved": "0.45 eV"}}}, "warnings": ["Nothing tests how far the two crystals would react in time, or whether this interface could be grown. Other faces, endings or oxygen contents can give very different values."], "caution": "Some of these results are doubtful; see the notes after them.", "substrate": {"formula": "Cu2SnTe3", "space_group": "Imm2", "lattice_lengths_A": [4.349, 12.919, 6.039], "face": "(010)", "cells_in_the_ending": 1, "outer_planes_before_relaxing": "CuTe, SnTe at 2.3 Å", "on_the_relaxed_bare_face": "each element's outermost atom lies at a depth of 0.0 Å for Te, 0.7 Å for Cu and 2.4 Å for Sn", "bare_work_function_eV": 4.55}, "film": {"formula": "ScSb", "space_group": "Fm-3m", "lattice_lengths_A": [5.872, 5.872, 5.872], "face": "(100)", "cells_in_the_ending": 1, "outer_planes_before_relaxing": "ScSb, ScSb at 2.9 Å", "on_the_relaxed_bare_face": "each element's outermost atom lies at a depth of 0.0 Å for Sb and 0.3 Å for Sc", "note": "The lattice lengths are the unstrained crystal's, and the bare levels the strained film's.", "bare_work_function_eV": 4.31}, "fit": "6 cells of ScSb(100) on 4 of Cu₂SnTe₃(010), with [001] along [001], in 105.1 Å² and 96 atoms; the film is strained by +2.8% and −1.2% in the plane and −0.1% along its normal", "values": {"work_of_separation_J_per_m2": 0.44, "shortest_distance_across_A": 2.62, "contact_potential_eV": -0.24}, "standard_errors": {}, "definitions": {"work_of_separation_J_per_m2": "The energy to part the interface into two relaxed slabs, with the film still strained.", "shortest_distance_across_A": "The shortest distance between an atom of the substrate and one of the film.", "contact_potential_eV": "The film's work function less the substrate's, on the bare faces that join."}, "search": ["the learned potential PET-MAD, with D3's dispersion, relaxed 32 placings, and has a work of separation of 0.54 J/m² for this one", "Cu₂SnTe₃ ends, before relaxing and in one cell of its face, in CuTe, SnTe at 2.3 Å", "ScSb ends, before relaxing and in one cell of its face, in ScSb, ScSb at 2.9 Å"], "other_endings": [], "bonding": "shortest distance across 2.62 Å (Sb–Cu, the film's atom first); contacts within 1.17 times their covalent radii and 0.7 Å of both atoms' shortest: Sb–Cu 3.8 per nm² at 2.62–2.77 Å, Sb–Te 1.9 per nm² at 2.80–3.14 Å, Sc–Te 3.8 per nm² at 2.88–3.14 Å, Sc–Cu 2.9 per nm² at 2.90–3.05 Å", "structure": {"cell_A": [[0.0, 6.039, 0.0], [-17.397, 0.0, 0.0], [0.0, 0.0, 35.84]], "symbols": "Te Cu Sn Te Cu Te Te Cu Sn Te Cu Te Te Cu Sn Te Cu Te Te Cu Sn Te Cu Te Te Cu Sn Te Cu Te Te Cu Sn Te Cu Te Te Cu Sn Te Cu Te Te Cu Sn Te Cu Te Sc Sb Sc Sb Sc Sb Sc Sb Sc Sb Sc Sb Sc Sb Sc Sb Sc Sb Sc Sb Sc Sb Sc Sb Sc Sb Sc Sb Sc Sb Sc Sb Sc Sb Sc Sb Sc Sb Sc Sb Sc Sb Sc Sb Sc Sb Sc Sb", "substrate_atoms": 48, "positions_from_the_learned_potential_A": [[-10.88, 4.52, 6.54], [-13.06, 5.58, 7.25], [-10.88, 3.2, 8.94], [-8.71, 1.37, 8.99], [-8.7, 0.0, 11.17], [-10.87, 4.7, 11.29], [-8.75, 1.72, 13.05], [-10.87, 3.14, 13.38], [-12.92, 0.08, 15.34], [-10.75, 4.36, 15.7], [-11.11, 3.08, 18.42], [-13.11, 1.77, 17.51], [-6.53, 4.52, 6.54], [-8.71, 5.58, 7.25], [-6.53, 3.2, 8.94], [-4.36, 1.37, 8.99], [-4.35, 0.0, 11.17], [-6.52, 4.7, 11.29], [-4.37, 1.56, 13.2], [-6.51, 2.95, 13.17], [-8.58, 0.18, 15.34], [-6.51, 4.35, 15.38], [-6.88, 3.51, 17.83], [-8.71, 1.76, 17.66], [-2.19, 4.52, 6.54], [-4.36, 5.58, 7.25], [-2.18, 3.2, 8.94], [-0.01, 1.37, 8.99], [-17.4, 0.0, 11.17], [-2.17, 4.7, 11.29], [-17.38, 1.76, 13.02], [-2.24, 2.96, 13.17], [-4.37, 0.29, 15.77], [-2.24, 4.34, 15.37], [-1.88, 3.57, 17.86], [-4.37, 2.88, 18.04], [-15.23, 4.52, 6.54], [-0.01, 5.58, 7.25], [-15.23, 3.2, 8.94], [-13.06, 1.37, 8.99], [-13.05, 0.0, 11.17], [-15.22, 4.7, 11.29], [-13.0, 1.72, 13.11], [-15.19, 3.05, 13.25], [-0.18, 0.16, 15.24], [-15.28, 4.51, 15.38], [-15.37, 2.79, 17.19], [-0.18, 1.66, 17.56], [-12.83, 4.66, 29.01], [-12.83, 1.64, 29.3], [-12.83, 1.63, 26.28], [-12.83, 4.65, 26.19], [-12.81, 4.62, 23.23], [-12.83, 1.6, 23.35], [-12.88, 1.5, 20.43], [-12.77, 4.57, 20.12], [-1.23, 4.66, 29.01], [-1.23, 1.64, 29.3], [-1.23, 1.63, 26.28], [-1.23, 4.65, 26.19], [-1.23, 4.56, 23.21], [-1.26, 1.56, 23.31], [-1.14, 1.53, 20.39], [-1.16, 4.57, 20.18], [-15.73, 1.64, 29.01], [-15.73, 4.66, 29.3], [-15.73, 4.65, 26.28], [-15.73, 1.63, 26.19], [-15.74, 1.61, 23.32], [-15.72, 4.63, 23.36], [-15.65, 4.62, 20.55], [-15.69, 1.62, 20.44], [-7.03, 4.66, 29.01], [-7.03, 1.64, 29.3], [-7.03, 1.63, 26.28], [-7.03, 4.65, 26.19], [-7.02, 4.6, 23.21], [-7.04, 1.6, 23.27], [-7.12, 1.64, 20.3], [-7.07, 4.67, 20.21], [-4.13, 1.64, 29.01], [-4.13, 4.66, 29.3], [-4.13, 4.65, 26.28], [-4.13, 1.63, 26.19], [-4.16, 1.78, 23.33], [-4.13, 4.76, 23.29], [-4.09, 4.47, 20.4], [-4.12, 1.37, 20.38], [-9.93, 1.64, 29.01], [-9.93, 4.66, 29.3], [-9.93, 4.65, 26.28], [-9.93, 1.63, 26.19], [-9.94, 1.71, 23.36], [-9.92, 4.71, 23.39], [-9.93, 4.72, 20.57], [-10.02, 1.73, 20.51]], "relaxed_positions_A": [[-10.88, 4.52, 6.54], [-13.06, 5.58, 7.25], [-10.88, 3.2, 8.94], [-8.71, 1.37, 8.99], [-8.7, 0.0, 11.17], [-10.87, 4.7, 11.29], [-8.74, 1.73, 13.01], [-10.87, 3.12, 13.35], [-12.93, 0.09, 15.34], [-10.75, 4.37, 15.64], [-11.13, 3.04, 18.54], [-13.12, 1.82, 17.51], [-6.53, 4.52, 6.54], [-8.71, 5.58, 7.25], [-6.53, 3.2, 8.94], [-4.36, 1.37, 8.99], [-4.35, 0.0, 11.17], [-6.52, 4.7, 11.29], [-4.37, 1.56, 13.18], [-6.51, 2.96, 13.17], [-8.56, 0.19, 15.3], [-6.5, 4.32, 15.38], [-6.91, 3.5, 17.85], [-8.75, 1.75, 17.64], [-2.19, 4.52, 6.54], [-4.36, 5.58, 7.25], [-2.18, 3.2, 8.94], [-0.01, 1.37, 8.99], [-17.4, 0.0, 11.17], [-2.17, 4.7, 11.29], [-17.39, 1.76, 13.0], [-2.24, 2.96, 13.17], [-4.38, 0.31, 15.77], [-2.27, 4.33, 15.37], [-1.95, 3.6, 17.89], [-4.43, 2.83, 18.05], [-15.23, 4.52, 6.54], [-0.01, 5.58, 7.25], [-15.23, 3.2, 8.94], [-13.06, 1.37, 8.99], [-13.05, 0.0, 11.17], [-15.22, 4.7, 11.29], [-13.02, 1.72, 13.09], [-15.2, 3.04, 13.25], [-0.21, 0.15, 15.22], [-15.29, 4.49, 15.39], [-15.42, 2.73, 17.16], [-0.25, 1.69, 17.54], [-12.82, 4.66, 29.02], [-12.82, 1.64, 29.31], [-12.82, 1.64, 26.29], [-12.82, 4.66, 26.2], [-12.8, 4.61, 23.27], [-12.82, 1.59, 23.38], [-12.85, 1.53, 20.47], [-12.76, 4.59, 20.15], [-1.22, 4.66, 29.02], [-1.22, 1.64, 29.31], [-1.22, 1.64, 26.29], [-1.22, 4.66, 26.2], [-1.23, 4.6, 23.23], [-1.24, 1.59, 23.33], [-1.1, 1.54, 20.41], [-1.15, 4.57, 20.18], [-15.72, 1.64, 29.02], [-15.72, 4.66, 29.31], [-15.72, 4.65, 26.29], [-15.72, 1.64, 26.2], [-15.72, 1.6, 23.33], [-15.71, 4.62, 23.36], [-15.65, 4.58, 20.54], [-15.67, 1.58, 20.46], [-7.02, 4.66, 29.02], [-7.02, 1.64, 29.31], [-7.02, 1.64, 26.29], [-7.02, 4.66, 26.2], [-7.0, 4.64, 23.23], [-7.02, 1.63, 23.28], [-7.06, 1.68, 20.28], [-7.05, 4.71, 20.21], [-4.12, 1.64, 29.02], [-4.12, 4.66, 29.31], [-4.12, 4.65, 26.29], [-4.12, 1.64, 26.2], [-4.14, 1.72, 23.33], [-4.12, 4.7, 23.3], [-4.08, 4.46, 20.4], [-4.06, 1.35, 20.4], [-9.92, 1.64, 29.02], [-9.92, 4.66, 29.31], [-9.92, 4.65, 26.29], [-9.92, 1.64, 26.2], [-9.92, 1.68, 23.38], [-9.91, 4.7, 23.39], [-9.91, 4.7, 20.57], [-9.97, 1.71, 20.53]], "largest_force_eV_per_A": 0.019}, "notes_on_the_results": {"warnings": ["Cu₂SnTe₃ has few states at its Fermi level, which its faces, strain or doping can therefore move, and it's calculated without spin–orbit coupling."]}, "run_times": ["structure search with the learned potential PET-MAD and D3 (96 atoms): 117 s on 16 vCPUs (Intel Xeon).", "r²SCAN+rVV10 relaxation of a slab in our DFT code, 3 runs (48 to 96 atoms): 35 to 663 s each on 16 vCPUs (AMD EPYC, Intel Xeon).", "r²SCAN+rVV10 single point of a slab in our DFT code (96 atoms): 838 s on 60 vCPUs (Intel Xeon).", "r²SCAN+rVV10 single point of a slab in our DFT code, 2 runs (48 atoms): 45 to 117 s each on 16 vCPUs (AMD EPYC)."]}